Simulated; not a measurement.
{"material": "amorphous SiO₂/largely crystalline HfO₂ with an oxide layer of Po, at 3.6×10¹⁴ cations/cm²", "family": "thinner and thicker dipole layers between amorphous silica and largely crystalline hafnia", "design": {"dopant": "Po", "codopant": null, "share": 50, "cations": 4}, "added_cations_1e14_per_cm2": {"Po": 3.63}, "method": "Learned potentials made this structure. NEP89 quenched the two films, and PET-MAD relaxed them, and then, with every mass set to 25 u, melted the middle of the stack at 5000 K, held it at 3200 K for 4.5 ps, cooled it to 1400 K in 9 ps and then to 100 K, and relaxed it. r²SCAN at 500 eV (PAW, Γ point, dipole correction) then relaxed it for up to 12 steps, towards 0.12 eV/Å. Atoms tagged 0 stayed where the potentials put them, and those tagged 2 moved as one body. The undoped stacks' and crystalline oxides' values were calculated beforehand in the DFT code, with the same PAW files. A threshold shift is the vacuum step of a blank, which is the same stack with a layer of HfO₂, less this stack's. The blank's layer has as many cations as this one. What HSE06 adds to the blank is taken from a blank with eight. No cell was tested for whether bonds still join the silica to the hafnia.", "check_against_measurements": "At this dose the method failed its check. With La, Al and Y, mean shifts from the blank were 0.165 V off, where predicting no shift gives 0.166, though the three came out in the measured order. From the stack with no layer, which wasn't the check's zero, they were 0.05 V off. The measured values were interpolated or scaled from other doses, and the other elements and quantities are unchecked at this one. No measured shift was compared for Po.", "limits": "There is no silicon channel, gate metal or fixed charge, and the layer was put at the interface by hand. The potentials have no explicit long-range electrostatics. PET-MAD's energies favour large dipoles more than r²SCAN's do, so it probably exaggerates differences between layers. The slab's free faces can set its gap. The melt's height is fixed by an assumed volume for each oxide, which the added thickness mostly repeats.", "note": "This is one small glass. Its step scatters from glass to glass by 0.6 to 1.2 V, depending on the layer, so only the mean of many is a prediction. A state's shares are as the DFT code divides it among the atoms, and another division would give other shares.", "zero_of_the_shifts": "The blank only adds HfO₂ to HfO₂, which should shift nothing, yet its vacuum step lies 0.21 ± 0.05 V from that of the stack with no layer, for an unknown cause. So the zero of these shifts is unsure by about that much, and those from the blank were mostly more negative than the measured ones.", "threshold_shift_of_all_cells_V": {"mean": -0.795, "standard_error": 0.072, "cells": 125, "mean_from_the_stack_with_no_layer": -0.567}, "r2SCAN": {"vacuum_step_hafnia_less_silica_eV": 0.622, "slab_gap_eV": 1.999, "highest_filled_state_shares": {"O": 0.96, "Si": 0.0, "Hf": 0.04, "Po": 0.0}, "lowest_empty_state_shares": {"O": 0.46, "Si": 0.04, "Hf": 0.0, "Po": 0.49}, "threshold_shift_V": -1.383, "largest_force_left_eV_per_angstrom": 0.618, "dopants": {"Po": {"effective_coordination_number": 3.93, "oxygen_bond_angstrom": 2.082, "share_of_its_oxygens_on_Si": 0.5, "share_of_its_oxygens_on_Hf": 0.43}}, "Si_O_Si_bridges": 43, "oxygens_on_one_Si": 10, "O_O_bonds": 0}, "structure_from_the_learned_potentials": {"cell_angstrom": [10.5, 10.5, 28.0], "elements": "O Si O O O Si Si Si Si O O Si O O Si O O Si O O O Si O O O O O Si Si Si O O O O O Si O Si O Si O O O Si Si O O O Si Si O O Si O Si O O O O O O Si O O Si O O O O O O Si Hf O O Hf O Hf O Hf O O Hf O Hf O O O O O Hf Hf Hf O O Hf O O O Hf O Hf O Hf O O O O Hf Hf Hf Hf O Hf O O O Hf O O O O O Hf O Hf O O O O Hf O O O O Hf O O O O O Hf O O Po O Po Po O O O O O O Po O", "tags": "000101101000011110101101111000110100010111000001100111101000011001010111222211211122221111112221221122221111221112222112212122111112211121222211111111111111", "positions_angstrom": [[9.705, 2.914, 5.23], [5.353, 4.503, 6.64], [2.316, 9.972, 5.754], [6.247, 3.453, 10.507], [0.91, 6.389, 7.57], [9.214, 6.466, 11.722], [4.61, 0.983, 13.551], [0.956, 6.766, 5.971], [10.155, 9.131, 11.619], [6.154, 0.969, 7.836], [7.594, 1.298, 5.668], [10.492, 2.656, 8.38], [0.578, 3.699, 7.284], [6.94, 8.506, 9.949], [4.937, 2.566, 10.919], [1.641, 7.411, 9.911], [2.185, 0.095, 10.498], [9.18, 1.547, 6.006], [5.206, 10.192, 10.123], [6.654, 5.392, 6.261], [1.175, 3.679, 11.521], [2.019, 0.282, 12.156], [1.204, 1.643, 8.758], [8.656, 9.374, 12.06], [7.97, 6.814, 12.707], [5.261, 1.69, 12.223], [9.474, 4.902, 11.907], [7.882, 5.614, 7.266], [3.874, 9.891, 6.291], [2.011, 6.292, 8.756], [10.462, 7.5, 11.947], [6.397, 6.042, 10.018], [5.508, 2.968, 6.123], [1.495, 6.41, 15.345], [10.183, 0.298, 5.657], [0.75, 9.684, 6.22], [4.953, 0.424, 5.588], [7.529, 7.113, 9.492], [9.308, 1.839, 7.605], [2.473, 4.45, 11.057], [10.316, 9.88, 10.173], [3.786, 3.605, 11.362], [0.666, 5.363, 5.148], [6.073, 1.426, 6.27], [3.725, 6.947, 6.453], [9.153, 5.271, 6.422], [5.13, 4.514, 8.261], [2.262, 4.888, 9.506], [10.089, 3.534, 11.285], [10.303, 4.247, 5.963], [4.221, 5.457, 5.996], [9.868, 3.345, 9.7], [1.021, 0.055, 9.259], [5.914, 8.86, 12.42], [6.325, 4.566, 9.354], [3.804, 10.355, 7.855], [9.481, 2.311, 12.131], [2.442, 7.147, 5.517], [4.506, 8.368, 6.216], [0.769, 9.697, 7.853], [0.193, 8.203, 5.754], [5.632, 8.83, 10.834], [4.394, 7.757, 10.668], [7.91, 7.113, 7.917], [4.909, 0.551, 8.805], [0.974, 9.562, 12.503], [7.689, 4.542, 8.488], [4.393, 1.903, 9.549], [3.37, 6.848, 8.05], [3.472, 10.459, 12.81], [8.927, 6.743, 10.169], [10.255, 1.754, 13.49], [0.965, 6.671, 22.414], [0.957, 2.669, 20.846], [0.965, 5.194, 21.03], [4.463, 1.417, 22.426], [1.106, 1.462, 17.994], [2.823, 5.444, 16.439], [2.715, 5.521, 22.846], [2.579, 1.436, 16.142], [0.602, 8.873, 17.141], [9.43, 0.476, 14.056], [6.212, 4.08, 21.32], [6.215, 0.269, 22.852], [0.961, 1.414, 22.426], [7.961, 10.448, 21.032], [6.211, 8.588, 16.859], [7.845, 2.43, 15.827], [3.686, 10.466, 16.917], [4.591, 4.886, 17.448], [9.948, 9.923, 15.705], [5.736, 6.535, 16.659], [7.964, 6.67, 22.416], [4.46, 7.918, 20.838], [0.963, 10.449, 21.024], [4.759, 3.334, 18.625], [2.712, 2.711, 22.8], [7.958, 2.671, 20.84], [8.254, 10.265, 16.836], [0.893, 10.099, 18.722], [6.216, 7.96, 22.794], [7.962, 1.419, 22.424], [4.464, 10.445, 21.037], [2.713, 4.079, 21.324], [9.505, 8.057, 15.18], [5.833, 0.386, 14.471], [9.699, 4.092, 19.172], [4.326, 5.575, 14.985], [6.213, 9.332, 21.322], [9.712, 9.335, 21.31], [8.11, 5.183, 18.395], [4.373, 9.034, 18.059], [9.088, 6.987, 18.094], [4.464, 6.665, 22.421], [2.707, 7.963, 22.791], [9.706, 2.715, 22.802], [7.959, 7.92, 20.831], [1.008, 3.597, 18.379], [1.366, 5.662, 17.865], [9.714, 5.526, 22.844], [4.462, 5.194, 21.031], [3.86, 7.311, 17.158], [9.714, 7.966, 22.781], [6.673, 0.961, 16.234], [4.46, 2.667, 20.841], [2.712, 9.331, 21.316], [7.208, 5.039, 16.565], [1.166, 0.404, 15.403], [6.671, 6.718, 18.486], [6.084, 9.454, 19.193], [0.118, 6.848, 16.69], [9.714, 0.271, 22.842], [6.213, 5.519, 22.844], [2.686, 9.384, 19.186], [6.531, 4.039, 13.797], [7.725, 8.552, 18.446], [2.708, 0.269, 22.845], [6.471, 4.055, 19.2], [7.963, 5.198, 21.029], [0.965, 7.92, 20.827], [6.21, 2.712, 22.795], [9.711, 4.082, 21.325], [9.547, 9.524, 19.2], [5.421, 1.891, 17.433], [7.553, 8.628, 13.714], [2.219, 3.448, 16.604], [5.506, 5.619, 13.346], [2.613, 7.703, 11.669], [1.271, 1.506, 12.847], [2.786, 3.707, 19.219], [6.383, 7.005, 14.653], [10.32, 2.945, 14.57], [3.73, 1.874, 14.555], [2.742, 5.727, 12.043], [8.578, 4.157, 15.066], [9.712, 4.803, 16.698]]}, "structure_after_r2SCAN": {"cell_angstrom": [10.5, 10.5, 28.0], "elements": "O Si O O O Si Si Si Si O O Si O O Si O O Si O O O Si O O O O O Si Si Si O O O O O Si O Si O Si O O O Si Si O O O Si Si O O Si O Si O O O O O O Si O O Si O O O O O O Si Hf O O Hf O Hf O Hf O O Hf O Hf O O O O O Hf Hf Hf O O Hf O O O Hf O Hf O Hf O O O O Hf Hf Hf Hf O Hf O O O Hf O O O O O Hf O Hf O O O O Hf O O O O Hf O O O O O Hf O O Po O Po Po O O O O O O Po O", "tags": "000101101000011110101101111000110100010111000001100111101000011001010111222211211122221111112221221122221111221112222112212122111112211121222211111111111111", "positions_angstrom": [[9.705, 2.914, 5.23], [5.353, 4.503, 6.64], [2.316, 9.972, 5.754], [6.24, 3.464, 10.496], [0.91, 6.389, 7.57], [9.194, 6.551, 11.742], [4.616, 1.026, 13.527], [0.956, 6.766, 5.971], [10.158, 9.194, 11.614], [6.154, 0.969, 7.836], [7.594, 1.298, 5.668], [10.492, 2.656, 8.38], [0.578, 3.699, 7.284], [6.835, 8.529, 9.868], [4.933, 2.572, 10.897], [1.646, 7.398, 9.915], [2.21, 0.105, 10.471], [9.18, 1.547, 6.006], [5.168, 10.228, 10.139], [6.654, 5.392, 6.261], [1.139, 3.784, 11.522], [2.041, 0.343, 12.131], [1.204, 1.643, 8.758], [8.659, 9.451, 12.013], [8.016, 6.944, 12.76], [5.283, 1.696, 12.186], [9.408, 4.97, 11.837], [7.882, 5.614, 7.266], [3.874, 9.891, 6.291], [2.011, 6.292, 8.756], [10.474, 7.56, 11.936], [6.398, 6.054, 10.014], [5.508, 2.968, 6.123], [1.525, 6.699, 15.082], [10.183, 0.298, 5.657], [0.75, 9.684, 6.22], [4.953, 0.424, 5.588], [7.503, 7.157, 9.484], [9.308, 1.839, 7.605], [2.477, 4.468, 11.046], [10.33, 9.913, 10.154], [3.754, 3.575, 11.328], [0.666, 5.363, 5.148], [6.073, 1.426, 6.27], [3.725, 6.947, 6.453], [9.153, 5.271, 6.422], [5.13, 4.514, 8.261], [2.263, 4.883, 9.484], [10.065, 3.622, 11.238], [10.303, 4.247, 5.963], [4.221, 5.457, 5.996], [9.886, 3.43, 9.645], [1.04, 0.059, 9.254], [5.93, 8.828, 12.388], [6.326, 4.576, 9.355], [3.804, 10.355, 7.855], [9.497, 2.339, 12.003], [2.442, 7.147, 5.517], [4.506, 8.368, 6.216], [0.769, 9.697, 7.853], [0.193, 8.203, 5.754], [5.577, 8.85, 10.835], [4.301, 7.82, 10.705], [7.91, 7.113, 7.917], [4.909, 0.551, 8.805], [1.01, 9.61, 12.462], [7.689, 4.542, 8.488], [4.399, 1.925, 9.507], [3.37, 6.848, 8.05], [3.478, 10.495, 12.794], [8.896, 6.868, 10.192], [10.276, 1.895, 13.402], [1.112, 7.46, 22.185], [1.104, 3.458, 20.617], [1.112, 5.983, 20.801], [4.61, 2.206, 22.197], [1.463, 1.848, 18.116], [2.849, 5.768, 16.273], [2.861, 6.309, 22.617], [2.875, 1.743, 16.265], [0.638, 9.015, 16.979], [9.584, 0.542, 13.932], [6.359, 4.869, 21.091], [6.362, 1.058, 22.624], [1.108, 2.203, 22.197], [8.108, 11.236, 20.803], [6.215, 9.045, 16.662], [7.543, 2.333, 15.936], [4.132, 10.621, 16.804], [4.654, 5.244, 17.13], [10.004, 10.164, 15.678], [5.777, 6.892, 16.567], [8.11, 7.459, 22.188], [4.606, 8.706, 20.61], [1.11, 11.238, 20.796], [4.824, 3.82, 18.468], [2.858, 3.5, 22.571], [8.105, 3.459, 20.611], [8.314, 10.402, 16.726], [1.044, 10.382, 18.442], [6.362, 8.749, 22.565], [8.109, 2.207, 22.195], [4.611, 11.234, 20.808], [2.86, 4.867, 21.095], [9.458, 8.34, 14.948], [5.809, 0.404, 14.44], [9.839, 4.645, 18.961], [4.212, 5.985, 14.669], [6.36, 10.121, 21.093], [9.859, 10.124, 21.081], [8.196, 5.606, 18.212], [4.543, 9.19, 18.19], [9.138, 7.399, 17.894], [4.61, 7.454, 22.192], [2.854, 8.752, 22.562], [9.852, 3.503, 22.573], [8.105, 8.709, 20.602], [1.164, 3.924, 18.377], [1.342, 5.978, 17.592], [9.861, 6.314, 22.615], [4.609, 5.983, 20.802], [3.911, 7.613, 17.116], [9.86, 8.754, 22.552], [6.245, 0.766, 16.426], [4.606, 3.455, 20.612], [2.858, 10.12, 21.087], [7.131, 5.336, 16.476], [1.253, 0.749, 15.775], [6.697, 7.241, 18.342], [6.292, 10.149, 18.899], [0.067, 6.995, 16.374], [9.861, 1.059, 22.613], [6.36, 6.307, 22.616], [2.858, 9.915, 18.993], [6.44, 4.271, 13.704], [7.949, 9.017, 18.35], [2.855, 1.057, 22.616], [6.529, 4.618, 18.99], [8.109, 5.986, 20.8], [1.112, 8.708, 20.599], [6.357, 3.5, 22.566], [9.858, 4.871, 21.096], [9.677, 10.102, 18.993], [5.072, 2.304, 17.236], [7.607, 8.829, 13.738], [2.355, 3.741, 16.522], [5.561, 5.931, 13.242], [2.549, 7.684, 11.711], [1.309, 1.583, 12.806], [2.932, 4.449, 19.034], [6.432, 7.247, 14.596], [10.18, 3.086, 14.447], [3.739, 1.969, 14.479], [2.804, 5.754, 11.993], [8.24, 4.021, 15.09], [9.558, 5.176, 16.421]]}, "run_times": ["melt and quench of 2 cells with the learned potential PET-MAD, 64 runs (156 atoms): 1,996 to 5,693 s each on 4 vCPUs (AMD EPYC, Intel Xeon).", "r²SCAN relaxation, 128 runs (156 atoms): 351 to 2,498 s each on 16 vCPUs (AMD EPYC, Intel Xeon).", "HSE06 single point, 4 runs (156 atoms): 860 to 1,402 s each on 16 vCPUs (AMD EPYC, Intel Xeon)."]}